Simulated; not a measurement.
{"series": "Core levels after a step on bare GaAs(110): MCl₄ dissociates at its bond to Cl", "what_changes": "the central atom M", "about": "These values are gathered from the members' own records, and the series may have further members that aren't given here. A pair of members is compared in the methods that have both. The methods disagree on it if two put it in opposite orders, each by more than any stated margin, and it's otherwise too close to tell if one is within that margin. Signs are counted likewise. A percentage is null where the mean size is within the margin. Agreement between methods doesn't show that they're right.", "quantities": [{"quantity": "Cl 2p3/2 binding energy from the clean face's vacuum level, in eV", "methods_and_checks": ["Plane-wave PAW DFT in VASP 6.6.1, as the difference of total energies with and without a core hole, corrected on a surface for the hole's periodic images. Each functional takes the same structure, which r²SCAN+rVV10 in our DFT code relaxed, mostly from a learned potential's proposal. Each element's binding energies are tied to one measured line, so the functionals' agreement on their size shows little, and it's their changes between members that test them. The runs have a frozen core, and on our test molecules r²SCAN's 2p shifts of Al, Si, P and S were on average 6 to 7% larger than all-electron PySCF's, by up to 0.6 eV, and some metals' were off by as large a share or more. A small shift whose initial- and final-state parts nearly cancel can be off by a larger one. A member with unlike atoms of an element gives the sort that its note names. Unless the quantity names an element, that atom can be of another element from one member to the next, as the one that binds comes first. Outside metals each face has its own zero, its vacuum level, so a change of binding energy between faces includes that of their potentials, and spectra wouldn't show it as it stands. Members can differ in their site and coverage, and their own records have the known errors."], "members": [{"member": "Hf", "note": "2p3/2 of Cl, bonded to Ga of the surface; its sort is unchecked against measurements", "r²SCAN": 202.87, "HSE06": 202.82, "PBEsol": 202.89}, {"member": "Ti", "note": "2p3/2 of Cl, bonded to Ga of the surface; its sort is unchecked against measurements", "r²SCAN": 202.85, "HSE06": 202.81, "PBEsol": 202.88}], "agreement": {"margin": 0.1, "all methods": {"on_each_member's_sign": {"agree": 2, "disagree": 0}, "on_each_pair's_order": {"agree": 0, "disagree": 0, "too_close_to_tell": 1}}, "HSE06 against r²SCAN": {"on_each_member's_sign": {"agree": 2, "disagree": 0}, "on_each_pair's_order": {"agree": 0, "disagree": 0, "too_close_to_tell": 1}, "mean_difference": -0.045, "mean_absolute_difference_as_percent_of_the_mean_size": 0.0, "mean_absolute_difference_in_changes_between_members_as_percent_of_their_mean_size": null}, "PBEsol against r²SCAN": {"on_each_member's_sign": {"agree": 2, "disagree": 0}, "on_each_pair's_order": {"agree": 0, "disagree": 0, "too_close_to_tell": 1}, "mean_difference": 0.025, "mean_absolute_difference_as_percent_of_the_mean_size": 0.0, "mean_absolute_difference_in_changes_between_members_as_percent_of_their_mean_size": null}}}, {"quantity": "shift from the substrate's own line, of a surface atom that the species has changed, in eV", "methods_and_checks": ["Plane-wave PAW DFT in VASP 6.6.1, as the difference of total energies with and without a core hole, corrected on a surface for the hole's periodic images. Each functional takes the same structure, which r²SCAN+rVV10 in our DFT code relaxed, mostly from a learned potential's proposal. Each element's binding energies are tied to one measured line, so the functionals' agreement on their size shows little, and it's their changes between members that test them. The runs have a frozen core, and on our test molecules r²SCAN's 2p shifts of Al, Si, P and S were on average 6 to 7% larger than all-electron PySCF's, by up to 0.6 eV, and some metals' were off by as large a share or more. A small shift whose initial- and final-state parts nearly cancel can be off by a larger one. A member with unlike atoms of an element gives the sort that its note names. Unless the quantity names an element, that atom can be of another element from one member to the next, as the one that binds comes first. Outside metals each face has its own zero, its vacuum level, so a change of binding energy between faces includes that of their potentials, and spectra wouldn't show it as it stands. Members can differ in their site and coverage, and their own records have the known errors."], "members": [{"member": "Hf", "note": "2p3/2 of surface Ga bonded to 3 As, and to Cl of the species; its sort is unchecked against measurements", "r²SCAN": 0.14, "HSE06": 0.15, "PBEsol": 0.12}, {"member": "Ti", "note": "2p3/2 of surface Ga bonded to 3 As, and to Cl of the species; its sort is unchecked against measurements", "r²SCAN": 0.13, "HSE06": 0.15, "PBEsol": 0.11}], "agreement": {"margin": 0.1, "all methods": {"on_each_member's_sign": {"agree": 2, "disagree": 0}, "on_each_pair's_order": {"agree": 0, "disagree": 0, "too_close_to_tell": 1}}, "HSE06 against r²SCAN": {"on_each_member's_sign": {"agree": 2, "disagree": 0}, "on_each_pair's_order": {"agree": 0, "disagree": 0, "too_close_to_tell": 1}, "mean_difference": 0.015, "mean_absolute_difference_as_percent_of_the_mean_size": 11.1, "mean_absolute_difference_in_changes_between_members_as_percent_of_their_mean_size": null}, "PBEsol against r²SCAN": {"on_each_member's_sign": {"agree": 2, "disagree": 0}, "on_each_pair's_order": {"agree": 0, "disagree": 0, "too_close_to_tell": 1}, "mean_difference": -0.02, "mean_absolute_difference_as_percent_of_the_mean_size": 14.8, "mean_absolute_difference_in_changes_between_members_as_percent_of_their_mean_size": null}}}]}